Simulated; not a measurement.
{"formula": "IrGaAl", "space_group": "Pnma", "property": "Bader charges", "method": {"name": "r²SCAN, with Bader's analysis of the density", "program": "our DFT code", "known_error": "In our tests on over 100 crystals, our DFT code's and VASP's mean charges of an element differed by 0.01 e in the median, and by about 0.3 e at most, in perchlorates, where our DFT code's match a calculation with all the electrons."}, "notes": ["A Bader charge is not an oxidation state: in a salt it's usually smaller, and in an alloy it also counts how the atoms share the space.", "Our own script averages the atoms' charges, and gives any maximum of the density on a bond between two like atoms of a non-metal or metalloid to those atoms.", "Electrons between the atoms, as in an electride, count as an atom's unless the density has a maximum there.", "The values leave out spin–orbit coupling."], "structure": {"cell": {"a": 5.679, "b": 3.805, "c": 8.229}, "sites": [["Ir", "4c", 0.2469, 0.25, 0.1702], ["Ga", "4c", 0.3486, 0.25, 0.4683], ["Al", "4c", 0.4439, 0.25, 0.8552]], "relaxed_in": "r²SCAN", "starting_structure": "a calculated one from the Alexandria database"}, "values": {"mean_charges_e": {"Ir": -2.36, "Ga": 0.39, "Al": 1.98}, "mean_basin_volumes_Å3": {"Ir": 25.6, "Ga": 12.6, "Al": 6.2}}, "ground_state": {"method": "r²SCAN", "program": "our DFT code", "energy_above_hull_meV_per_atom": 38, "magnetic_order": "none"}, "run_times": {"this_property": ["Our DFT code, r²SCAN single point with Bader charges (12 atoms, 540 k-points): 14 s on 16 vCPUs (AMD EPYC)."]}}